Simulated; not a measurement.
{"formula": "TlClO4", "space_group": "Pnma", "property": "dielectric response", "method": {"name": "r²SCAN perturbation theory, at 0 K", "program": "dft", "known_error": "In our tests against measurements, in r²SCAN, electronic permittivities of main-group and closed-shell compounds were typically 4% too high (65 crystals), and static ones under 20 were 4% off (85, mostly measured at room temperature)."}, "notes": ["The indices and the reflectance, at normal incidence, hold well below the gap and above the vibrations, and the polarisability is by Clausius and Mossotti's relation. A single permittivity is a mean over directions, and the single index and the reflectance follow from the mean electronic permittivity. The principal indices are listed lowest first, and the birefringence is their spread.", "Tensors have x along a and y in the plane of a and b, and a Born tensor is that of the atom at its site's listed position, with a row for each direction of the field. An element's sites are numbered in the structure's order.", "The listed frequencies are harmonic, at Γ and transverse, with each degenerate set given once. Stability away from Γ wasn't calculated.", "The values leave out spin–orbit coupling.", "The remaining notes are on the crystal's structure and ground state.", "The gap in r²SCAN is typically 20 to 30% too narrow, by our tests.", "With spin–orbit coupling a gap in r²SCAN is usually too narrow, so it needn't be nearer the real one than the gap without."], "caution": "The crystal's structure or ground state is in some doubt; see the notes after the results.", "structure": {"cell": {"a": 9.28, "b": 5.77, "c": 7.476}, "sites": [["Tl", "4c", 0.1782, 0.25, 0.1673], ["Cl", "4c", 0.0723, 0.25, 0.6901], ["O", "4c", 0.192, 0.25, 0.5652], ["O", "4c", 0.4369, 0.25, 0.9041], ["O", "8d", 0.0822, 0.045, 0.8035]], "relaxed_in": "r²SCAN", "starting_structure": "a calculated one from the Materials Cloud three-dimensional crystals database, as copied in the data set Massive Atomic Diversity"}, "values": {"static_permittivity": 10.5, "electronic_permittivity": 2.75, "ionic_permittivity": 7.76, "refractive_index": 1.66, "principal_refractive_indices": [1.656, 1.658, 1.664], "birefringence": 0.008, "reflectance_below_the_gap": 0.061, "electronic_polarisability_Å3_per_formula_unit": 8.81, "static_permittivity_tensor": [[9.69, 0, 0], [0, 11.6, 0], [0, 0, 10.3]], "electronic_permittivity_tensor": [[2.74, 0, 0], [0, 2.77, 0], [0, 0, 2.75]], "born_charges_e": [{"site": "Tl", "mean": 1.76, "tensor": [[1.83, 0, -0.04], [0, 1.72, 0], [-0.05, 0, 1.72]]}, {"site": "Cl", "mean": 3.55, "tensor": [[3.29, 0, 0.05], [0, 3.84, 0], [-0.18, 0, 3.53]]}, {"site": "O1", "mean": -1.31, "tensor": [[-1.44, 0, 0.66], [0, -0.97, 0], [0.66, 0, -1.53]]}, {"site": "O2", "mean": -1.17, "tensor": [[-1.71, 0, 0.58], [0, -0.78, 0], [0.54, 0, -1.03]]}, {"site": "O3", "mean": -1.41, "tensor": [[-0.99, 0.05, -0.06], [0.03, -1.9, 0.58], [0.02, 0.59, -1.35]]}], "infrared_active_frequencies_cm-1": [36, 45, 47, 47, 55, 67, 79, 92, 93, 105, 121, 449, 452, 457, 606, 609, 610, 614, 623, 934, 934, 1042, 1070, 1075, 1122, 1169], "permittivity_that_each_adds": [0.51, 0.26, 2.32, 0.82, 1.11, 1.02, 0.38, 0.44, 0.4, 0.01, 0.06, 0.0, 0.0, 0.0, 0.03, 0.0, 0.03, 0.03, 0.0, 0.0, 0.0, 0.14, 0.11, 0.01, 0.08, 0.0], "other_optical_frequencies_cm-1": [28, 29, 30, 31, 32, 36, 48, 61, 65, 72, 74, 74, 82, 82, 89, 90, 92, 95, 97, 99, 102, 113, 449, 449, 449, 449, 452, 607, 609, 610, 611, 614, 616, 621, 934, 935, 1045, 1048, 1060, 1072, 1092, 1124, 1139], "highest_polar_longitudinal_frequency_cm-1": 1174}, "measured": ["Measured: refractive index 1.6446 (orthorhombic, at 589 nm, middle principal value).", "Measured: refractive index 1.6542 (orthorhombic, at 589 nm, greatest principal value)."], "ground_state": {"method": "r²SCAN", "program": "dft", "energy_above_hull_meV_per_atom": 104, "magnetic_order": "none"}, "notes_on_the_results": {"notes": ["Of the 7.76 that the ions add to the mean permittivity, 2.32 comes from the vibration at 47 cm⁻¹ (kinetic energy 58% O, 25% Tl and 17% Cl), 1.11 from that at 55 cm⁻¹ (49% Tl, 36% O and 15% Cl) and 1.02 from that at 67 cm⁻¹ (49% O, 26% Cl and 25% Tl). The lowest vibration that adds 0.1 or more is at 36 cm⁻¹ (77% Tl and 21% O), and adds 0.51. The polar vibrations' mean frequency, weighted by what each adds and taken over inverse squares, is 54 cm⁻¹.", "The lowest optical vibration's kinetic energy is 90% Tl, and the highest one's 56% O and 44% Cl.", "The structure's symmetry forbids piezoelectricity.", "The remaining notes are on the crystal's structure and ground state.", "Learned potentials relaxed some other structures of this formula and put them higher, and DFT didn't calculate them, so one may still be lower."]}, "run_times": {"this_property": ["r²SCAN DFPT Γ-point phonons, permittivity and Born charges with their ground state (24 atoms, 24 k-points, further k-points of its own for the field's response): 72 s on 16 vCPUs (Intel Xeon)."]}}